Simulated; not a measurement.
{"formula": "Hf4IrBi2", "space_group": "I4/mcm", "property": "electric field gradients and quadrupole couplings", "method": {"name": "r²SCAN", "program": "dft", "known_error": "These runs use's own PAW data, which differ from the ground state's."}, "notes": ["Spin–orbit coupling is left out, which can move the gradients at and beside Hf, Ir and Bi. In our tests it moved some heavy elements' by next to nothing, and Bi's in Bi₂Se₃ by over half."], "caution": "Some of these results are doubtful; see the notes after them.", "structure": {"cell": {"a": 11.094, "c": 5.312}, "sites": [["Hf", "16k", 0.084, 0.2016, 0], ["Ir", "4a", 0, 0, 0.25], ["Bi", "8h", 0.1405, 0.6405, 0]], "relaxed_in": "r²SCAN", "starting_structure": "a guess, made by putting other elements into a structure that a learned potential had relaxed, and scaling its cell"}, "values": {"sites": {"Hf": {"Vzz_1e21_V_per_m2": 17.7, "asymmetry": 0.02, "isotope": "177Hf", "quadrupole_coupling_size_MHz": 1439, "highest_NQR_line_MHz": 308}, "Ir": {"Vzz_1e21_V_per_m2": -1.54, "asymmetry": 0.0, "isotope": "191Ir", "quadrupole_coupling_size_MHz": 30.4, "highest_NQR_line_MHz": 15.2}, "Bi": {"Vzz_1e21_V_per_m2": 19.0, "asymmetry": 0.21, "Vzz_axis": "along c", "isotope": "209Bi", "quadrupole_coupling_size_MHz": 194, "highest_NQR_line_MHz": 32.2}}}, "ground_state": {"method": "r²SCAN", "program": "dft", "energy_above_hull_meV_per_atom": 0, "magnetic_order": "none"}, "notes_on_the_results": {"notes": ["The gradients are for atoms at rest. Vzz is the tensor's principal value of largest size. A coupling is the size of eQVzz/h, for the isotope's tabulated quadrupole moment Q (Stone, IAEA, INDC(NDS)-0833, 2021, and for Bi arXiv:2503.19488).", "By Löwdin's projections in the DFT code, Bi's p orbital along the axis of Vzz holds 1.21 electrons, and the two across it 1.23 each on average. These counts move charge from anions to cations, so they compare only between sites with like neighbours, and to about 0.03 electron. In our tests an imbalance of under 0.2 electron followed the gradient poorly.", "The gradient at Ir is less sure than the known error says.", "At Hf and Ir, a coarser mesh of k-points may change the gradient by up to a quarter, or by 0.04 × 10²¹ V/m² where it is small."]}, "run_times": {"this_property": ["r²SCAN single point with electric field gradients (14 atoms, 648 k-points): 97 s on 4 vCPUs (Intel Xeon).", "r²SCAN single point with electric field gradients on a coarser k-mesh as a check (14 atoms, 320 k-points): 64 s on 4 vCPUs (Intel Xeon).", "r²SCAN single point (14 atoms, 320 k-points): 1.8 min on 4 vCPUs (Intel Xeon).", "Together these used 18 vCPU-minutes."]}}